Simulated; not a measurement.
{"material": "amorphous Ge₃₁Sb₁₆As₁₁Se₄₂", "family": "infrared chalcogenide glasses", "design": {"base": "Se", "second": "Ge", "second_percent": 31, "third": "Sb", "third_percent": 16, "fourth": "As", "fourth_percent": 11}, "nominal_atomic_percent": {"As": 11.0, "Ge": 31.0, "Sb": 16.0, "Se": 42.0}, "method": "One cell of this glass, which learned potentials quenched from the melt and DFT then relaxed. One cell's values scatter about the glass's. The melts were cooled under a load, which was chosen to bring six trial glasses near their measured densities. So fast a quench leaves more disorder than a real glass has, and the composition may really crystallise or unmix. VASP then calculated the cells in r²SCAN+rVV10 at one k-point, without spin. A cell counts as relaxed if no force is over 0.15 eV/Å. A learned potential proposes how the ions follow a strain or a field, and directions in which it slides are pinned. That can leave one cell's modulus a fifth too high. The moduli are Voigt's averages, an upper bound. Neighbours are counted within 0.4 Å of the sum of their covalent radii but not across four-membered rings, and their means are over the atoms. The mean bond length averages each kind of bond's median. The formation energy is from the elements' crystals and molecules, whose runs had their own cutoff and k-meshes, with no correction. The electrons' responses are plain r²SCAN's. The spectrum is of independent electrons on a finer mesh, with the empty bands raised by HSE06's shift. Tauc's line is fitted where α is 100,000 to 400,000 per cm. The index is at 1550 nm, from that spectrum alone. The index leaves out the defects' absorption, below the Tauc gap or under 0.25 eV in r²SCAN. A nearly gapless cell's index can be a fifth from the others'.", "check_against_measurements": {"summary": "Against measurements on chalcogenide films and glasses, this method's mean error, and its root-mean-square error in a change, were: density 3% low and 4% (32 cases, and 1 with no value); Young's modulus 14% low and 20% (32 cases); index 7% high and 11% (18 cases); dielectric constant κ 4% high and 24% (8 cases, and 2 with no value); Tauc gap 22% low and 29% (27 cases). Over amorphous materials of all sorts, they were 1% high and 2% for 50 bond lengths, and 1% high and 13% for 53 coordination numbers. Between like materials the Tauc gap did no better than predicting no change. There were too few cases to judge dielectric constant κ. No formation energy or thermal conductivity was compared.", "properties": {"density": {"bar": "met", "least_change_taken_as_resolved": "10%"}, "Young's modulus": {"bar": "missed, with an error in a change of 20%, against a bar of 13% and 44% for predicting no change", "least_change_taken_as_resolved": "22%"}, "refractive index": {"bar": "missed, with an error in a change of 11%, against a bar of 3.5% and 22% for predicting no change", "least_change_taken_as_resolved": "13%"}, "mean bond length": {"bar": "missed, with an error in a change of 2.7% among films, against a bar of 2% and 22% for predicting no change", "least_change_taken_as_resolved": "4%"}, "mean coordination number": {"bar": "missed, with an error in a change of 13% (15% among films), against a bar of 10% and 69% for predicting no change", "least_change_taken_as_resolved": "17%"}}, "failed": {"Tauc gap, between like materials": "an error in a change of 29%, against a bar of 9% and 24% for predicting no change"}}, "atoms_in_the_cell": {"As": 11, "Ge": 32, "Sb": 17, "Se": 43}, "density_g_per_cm3": 4.843, "youngs_modulus_gpa": 26.436, "mean_coordination": 2.932, "mean_bond_length_angstrom": 2.518, "formation_energy_ev_per_atom": -0.079, "refractive_index": 3.552, "tauc_gap_ev": 0.932, "bulk_modulus_gpa": 18.75, "shear_modulus_gpa": 10.449, "hse06_gap_between_levels_at_gamma_ev": 0.976, "failures": ["It gave no response to a field. Its ε∞ was very uneven or far too large, as a level in the gap can make it, and is left out."], "structure_from_the_learned_potential": {"cubic_cell_side_angstrom": 14.206, "positions_angstrom": {"As": [[2.676, 7.836, 9.884], [3.34, 7.881, 6.453], [12.835, 12.586, 9.852], [4.445, 6.149, 9.578], [14.057, 9.247, 8.005], [7.752, 6.785, 0.5], [1.355, 7.245, 7.866], [1.96, 13.94, 9.945], [10.085, 3.329, 0.061], [9.021, 8.202, 4.163], [7.088, 5.926, 7.098]], "Ge": [[1.861, 4.163, 4.661], [3.03, 12.28, 11.597], [7.853, 13.975, 8.491], [8.445, 10.194, 7.538], [12.601, 4.138, 9.994], [5.22, 11.971, 0.444], [2.859, 10.787, 2.87], [1.968, 9.605, 13.176], [12.236, 12.482, 1.299], [8.069, 13.646, 5.974], [2.873, 1.977, 10.278], [2.966, 13.128, 14.057], [10.621, 0.196, 12.733], [3.277, 4.557, 1.845], [5.298, 1.549, 10.443], [11.383, 12.3, 11.808], [1.097, 10.796, 6.616], [8.21, 5.328, 2.42], [1.355, 2.896, 6.858], [3.907, 2.681, 13.629], [9.001, 11.934, 9.133], [11.929, 2.001, 1.138], [9.947, 6.818, 13.611], [6.44, 7.407, 8.928], [5.316, 13.039, 3.641], [1.896, 7.688, 4.495], [7.984, 8.774, 1.933], [2.278, 13.542, 7.533], [10.14, 5.075, 7.292], [5.013, 10.63, 11.156], [10.944, 1.959, 5.54], [9.801, 6.95, 11.133]], "Sb": [[0.138, 2.139, 4.009], [13.61, 0.931, 10.282], [0.454, 1.323, 1.283], [5.396, 9.623, 1.928], [4.351, 5.381, 7.011], [10.083, 8.18, 7.841], [6.551, 7.548, 5.075], [11.461, 11.592, 5.436], [9.363, 10.643, 11.432], [1.429, 6.073, 11.577], [0.065, 6.655, 1.734], [9.539, 10.509, 0.674], [8.576, 11.165, 5.108], [13.109, 1.648, 7.279], [11.373, 8.926, 10.289], [9.029, 1.801, 9.747], [12.209, 8.815, 6.016]], "Se": [[7.489, 7.527, 11.086], [6.017, 0.39, 5.252], [2.966, 13.196, 3.419], [11.937, 3.134, 3.571], [1.523, 11.19, 0.725], [10.007, 6.054, 3.815], [2.488, 7.618, 2.185], [9.08, 2.935, 6.633], [6.834, 3.221, 9.795], [0.904, 4.457, 0.804], [13.074, 11.773, 13.387], [3.144, 1.297, 6.534], [0.168, 13.015, 6.486], [8.529, 3.066, 1.938], [6.183, 9.614, 7.995], [13.39, 6.408, 10.324], [3.322, 11.422, 7.189], [0.834, 9.926, 4.34], [1.206, 10.732, 11.233], [4.194, 8.951, 12.939], [1.866, 2.373, 12.39], [0.174, 6.023, 4.66], [5.339, 0.976, 12.765], [12.222, 1.881, 12.507], [1.741, 3.72, 9.131], [4.509, 4.912, 13.797], [6.565, 11.738, 12.72], [5.599, 10.742, 4.323], [3.536, 2.023, 1.639], [10.439, 14.131, 1.008], [9.839, 0.168, 4.473], [13.819, 13.402, 2.705], [11.229, 8.789, 13.937], [6.181, 5.388, 3.642], [11.489, 5.262, 0.314], [0.365, 7.848, 13.297], [11.371, 10.715, 2.655], [12.663, 4.26, 7.463], [10.08, 4.84, 9.982], [8.466, 0.853, 12.16], [11.078, 12.769, 8.152], [6.595, 13.472, 1.715], [5.569, 13.743, 9.179]]}}, "structure_relaxed_by_dft": {"cubic_cell_side_angstrom": 14.347, "positions_angstrom": {"As": [[2.748, 8.056, 9.899], [3.448, 8.012, 6.413], [12.967, 12.636, 9.923], [4.513, 6.336, 9.643], [14.314, 9.455, 8.009], [7.819, 6.93, 0.509], [1.447, 7.412, 7.86], [2.116, 14.0, 9.99], [10.232, 3.401, 14.291], [9.148, 8.306, 4.157], [7.15, 6.015, 7.199]], "Ge": [[1.752, 4.179, 4.83], [3.221, 12.328, 11.71], [7.912, 14.145, 8.547], [8.618, 10.328, 7.513], [12.867, 4.31, 10.152], [5.216, 11.96, 0.523], [2.847, 10.864, 2.748], [1.883, 9.72, 13.306], [12.356, 12.685, 1.261], [8.033, 13.779, 6.014], [2.949, 1.909, 10.484], [3.048, 13.253, 14.162], [10.731, 0.238, 12.777], [3.244, 4.509, 1.904], [5.356, 1.444, 10.695], [11.477, 12.464, 11.882], [1.245, 10.955, 6.588], [8.372, 5.443, 2.373], [1.379, 2.887, 7.123], [3.89, 2.504, 13.876], [9.12, 12.099, 9.117], [12.03, 2.153, 1.229], [10.002, 6.966, 13.718], [6.528, 7.588, 8.976], [5.296, 13.012, 3.744], [1.934, 7.753, 4.492], [8.038, 8.905, 1.963], [2.42, 13.721, 7.567], [10.368, 4.992, 7.542], [5.169, 10.562, 11.368], [10.884, 1.769, 5.697], [9.903, 7.041, 11.225]], "Sb": [[14.27, 2.184, 4.189], [13.927, 0.737, 10.491], [0.415, 1.466, 1.425], [5.389, 9.63, 2.045], [4.441, 5.532, 7.078], [10.266, 8.306, 7.876], [6.705, 7.585, 5.088], [11.593, 11.906, 5.631], [9.43, 10.848, 11.402], [1.396, 6.299, 11.541], [0.056, 6.678, 1.766], [9.579, 10.674, 0.708], [8.764, 11.377, 5.095], [13.416, 1.475, 7.579], [11.451, 9.075, 10.385], [9.04, 1.817, 9.896], [12.36, 9.115, 6.08]], "Se": [[7.561, 7.522, 11.144], [5.799, 0.07, 5.546], [2.947, 13.202, 3.464], [11.846, 3.104, 3.566], [1.451, 11.337, 0.699], [10.206, 6.243, 3.674], [2.492, 7.601, 2.173], [9.094, 3.068, 6.775], [6.818, 3.17, 10.013], [0.852, 4.468, 0.797], [13.166, 11.926, 13.491], [3.184, 1.372, 6.533], [0.288, 13.147, 6.532], [8.714, 3.178, 1.885], [6.334, 9.787, 8.045], [13.613, 6.633, 10.11], [3.452, 11.588, 7.184], [0.925, 10.031, 4.319], [1.243, 10.889, 11.349], [4.101, 9.007, 13.177], [1.883, 2.186, 12.595], [0.135, 6.142, 4.703], [5.416, 0.854, 13.037], [12.077, 2.036, 12.221], [2.116, 3.803, 9.29], [4.551, 4.728, 14.056], [6.727, 11.525, 13.073], [5.642, 10.739, 4.43], [3.421, 1.938, 1.777], [10.615, 0.046, 0.935], [9.343, 0.496, 4.334], [13.904, 13.6, 2.722], [11.234, 8.986, 13.972], [6.365, 5.438, 3.66], [11.591, 5.379, 0.169], [0.291, 7.942, 13.392], [11.441, 10.944, 2.605], [12.769, 4.081, 7.603], [10.29, 4.871, 10.238], [8.5, 0.604, 12.182], [11.199, 13.083, 8.204], [6.604, 13.461, 1.832], [5.702, 13.776, 9.439]]}}, "run_times": ["melt and quench on a learned NEP in LAMMPS, and an anneal on PET-MAD-S 1.6, 6 runs (97 to 103 atoms): 736 to 788 s each on 4 vCPUs (Intel Xeon).", "r²SCAN+rVV10 relaxation in VASP, 6 runs (97 to 103 atoms): 509 to 2,300 s each on 16 vCPUs (AMD EPYC, Intel Xeon).", "r²SCAN response to a field in VASP, 3 runs (97 to 103 atoms): 1,196 to 4,257 s each on 16 vCPUs (AMD EPYC, Intel Xeon).", "r²SCAN+rVV10 force constants in VASP, 2 runs (97 to 103 atoms): 572 to 884 s each on 16 vCPUs (AMD EPYC, Intel Xeon).", "r²SCAN+rVV10 elastic constants in VASP, 6 runs (97 to 103 atoms): 656 to 1,588 s each on 16 vCPUs (AMD EPYC, Intel Xeon).", "HSE06 levels in VASP, 4 runs (97 to 103 atoms): 112 to 195 s each on 16 vCPUs (AMD EPYC, Intel Xeon).", "r²SCAN optical spectrum in VASP, 4 runs (97 to 103 atoms): 337 to 695 s each on 16 vCPUs (AMD EPYC, Intel Xeon).", "r²SCAN response to a field in VASP, with no result: 9,620 s on 16 vCPUs (AMD EPYC)."]}